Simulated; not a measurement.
{"formula": "Ag2HgSiSe4", "space_group": "I-42m", "property": "infrared spectrum", "method": {"name": "r²SCAN+rVV10, from the harmonic vibrations at Γ and the Born charges, with the response to a field in r²SCAN", "program": "dft", "known_error": "In our tests of r²SCAN on 200 measured infrared and Raman lines of 41 crystals, half of the frequencies were within 1.6% and nine in ten within 7%, soft ones worst, but no intensity was compared with a measurement."}, "notes": ["By symmetry, the optical modes are 2A1 + 2B1, seen in Raman spectra alone; 4B2 + 6E, seen in both Raman and infrared spectra; and A2, seen in neither.", "The lines are at their harmonic, transverse frequencies. Stability away from Γ wasn't calculated. Only some are described one by one, mostly the strongest. Intensities are areas, averaged over directions and for a mole of the formula as it's written. A relative one has the largest as 100. Brackets give the direction of the field that is absorbed. Only the main shares of the kinetic energy are given. A line with no motion named may still stretch bonds.", "The remaining notes are on the crystal's structure and ground state.", "The ground state's two gaps alone don't show whether spin–orbit coupling has inverted the bands.", "r²SCAN+rVV10 puts Cu's and Ag's filled d levels too high, so such a compound's gap is typically 0.6 to 1.1 eV too narrow, and can close."], "caution": "Some of these results are doubtful; see the notes after them.", "values": {"infrared_active_lines": 10, "strongest_line_cm-1": null}, "structure": {"cell": {"a": 5.827, "c": 11.976}, "sites": [["Ag", "4d", 0, 0.5, 0.25], ["Hg", "2a", 0, 0, 0], ["Si", "2b", 0, 0, 0.5], ["Se", "8i", 0.22, 0.22, 0.3834]], "relaxed_in": "r²SCAN+rVV10", "starting_structure": "a calculated one, made by putting other elements into a structure from the Materials Project or the Crystallography Open Database and relaxing it with the learned potential PET-OMat"}, "ground_state": {"method": "r²SCAN+rVV10", "program": "dft", "energy_above_hull_meV_per_atom": 29, "magnetic_order": "none"}, "notes_on_the_results": {"notes": ["The response to a field didn't converge with the k-points. The DFT code puts the error of ε∞ at 1.8. So the spectrum's numbers are only as calculated, and none but the number of lines counts as a value.", "Of the other modes, the infrared spectrum allows those at 41, 60, 158 and 172 cm⁻¹, and forbids those at 34, 150, 166, 190 and 219 cm⁻¹.", "The Born charges, as means over directions and each element's atoms, are 1.25 for Ag, 2.87 for Hg, 2.73 for Si and −2.02 for Se.", "The lowest frequency is too near zero to tell whether the crystal would distort, since for such a vibration a real one under 20 cm⁻¹ can't be told from an imaginary one.", "The polar mode at 8 cm⁻¹ is so soft that a small error in the forces would move it far.", "The highest longitudinal wave lies at 419 cm⁻¹.", "Spin–orbit coupling may invert the bands, and these values, which leave it out, could then be far off."]}, "run_times": {"this_property": ["r²SCAN+rVV10 finite-difference Γ-point phonons with their ground state, 2 runs (8 atoms): 2.5 min (200 k-points) and 5.7 min (800 k-points) on 16 vCPUs (Intel Xeon).", "r²SCAN DFPT permittivity and Born charges with their ground state (8 atoms, 200 k-points, 800-point k-mesh for the field's response in a reduced basis): 6.2 min on 16 vCPUs (AMD EPYC).", "r²SCAN DFPT permittivity and Born charges with their ground state (8 atoms, 800 k-points, 1,920-point k-mesh for the field's response in a reduced basis): 24 min on 32 vCPUs (Intel Xeon).", "Together these used 16 vCPU-hours."]}}